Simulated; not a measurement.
{"formula": "MnCu5Sn2", "space_group": "P4/mmm", "property": "Mössbauer parameters", "of": {"nucleus": "119Sn"}, "method": {"name": "r²SCAN", "program": "dft", "known_error": "In our tests its isomer shifts missed 27 measured ones by 0.12 mm/s on average, and its splittings were typically a quarter off, and too large for tin(II)."}, "notes": ["The parameters are for atoms at rest. Velocities are for the γ ray of 23.87 keV. The splitting has the sign of eQVzz, for the excited level's tabulated quadrupole moment Q of −132 mb (Stone, IAEA, INDC(NDS)-0833, 2021). A site's number counts its element's sites in the structure's order.", "The hyperfine field rests on the calculated magnetic order, leaves out its orbital and dipolar parts, and isn't given as a value. At Sb in Pd₂MnSb it was 15% too large (Phys. Rev. C 13, OSTI 7362589).", "The isomer shift is against CaSnO₃ or SnO₂, from the density at the nucleus by a straight line that is fitted to the measured shifts of 27 sites. How well it ranks similar crystals hasn't been tested.", "Spin–orbit coupling is left out, which can move the gradients at and beside Sn. In our tests it moved some heavy elements' by next to nothing, and Bi's in Bi₂Se₃ by over half.", "The gradients are those of the magnetic state, whose order, uneven filling of the orbitals or slight distortion can give a site a gradient or an asymmetry that the structure's symmetry forbids.", "The remaining notes are on the crystal's structure and ground state.", "r²SCAN puts grey tin, the reference for Sn, about 0.1 eV per atom too far below white tin, the metal (against the real difference in Mehl et al., arXiv:2010.07168). So a metal's formation energy can be about 0.1 eV too high for each Sn atom, as our fit to measured intermetallics also finds, with a wide scatter. That changes its energy above the hull only where elemental Sn is a competing phase.", "r²SCAN can give a metal moments that are too large, or that the real one lacks, and can choose the wrong order."], "caution": "Some of these results are doubtful; see the notes after them.", "structure": {"cell": {"a": 4.03, "c": 7.129}, "sites": [["Mn", "1a", 0, 0, 0], ["Cu", "1d", 0.5, 0.5, 0.5], ["Cu", "4i", 0, 0.5, 0.2563], ["Sn", "1b", 0, 0, 0.5], ["Sn", "1c", 0.5, 0.5, 0]], "relaxed_in": "r²SCAN", "starting_structure": "a calculated one from the Open Quantum Materials Database"}, "values": {"sites": {"Sn1": {"isomer_shift_mm_per_s": 1.49, "quadrupole_splitting_mm_per_s": -0.02, "contact_hyperfine_field_T": null}, "Sn2": {"isomer_shift_mm_per_s": 1.5, "quadrupole_splitting_mm_per_s": -0.76, "Vzz_1e21_V_per_m2": 9.21, "asymmetry": 0, "Vzz_axis": "along c", "contact_hyperfine_field_T": null}}, "mean_isomer_shift_mm_per_s": 1.5}, "ground_state": {"method": "r²SCAN", "program": "dft", "energy_above_hull_meV_per_atom": 82, "magnetic_order": "ferromagnetic"}, "notes_on_the_results": {"notes": ["At Sn1, a coarser mesh of k-points changes the quadrupole splitting by 0.01 mm/s.", "So its gradient, in 10²¹ V/m², isn't given as a value: Vzz = +0.26 along c and η = 0.", "At Sn1 the calculation gives a contact hyperfine field of +16.6 T, counted as positive along the crystal's net spin moment.", "At Sn2 the calculation gives a contact hyperfine field of +0.5 T, counted as positive along the crystal's net spin moment.", "By Löwdin's projections, Sn1's valence shell holds 1.51 s and 3.58 p electrons, of which the p orbital along the axis of Vzz holds 1.20 electrons, and the two across it 1.19 each on average; Sn2's valence shell holds 1.51 s and 3.56 p electrons, of which the p orbital along the axis of Vzz holds 1.13 electrons, and the two across it 1.21 each on average. These counts move charge from anions to cations, so they compare only between sites with like neighbours, and to about 0.03 electron. In our tests an imbalance of under 0.2 electron followed the gradient poorly. In a few test crystals an s electron was worth about +3.6 mm/s of shift, and a p electron −0.4.", "The remaining notes are on the crystal's structure and ground state.", "The crystal's relaxation moved far from the starting structure."]}, "run_times": {"this_property": ["r²SCAN single point with electric field gradients, 2 runs (8 atoms, spin-polarised): 24 s (1,536 k-points) and 95 s (3,200 k-points) on 16 vCPUs.", "r²SCAN single point (8 atoms, 720 k-points, spin-polarised): 44 s on 4 vCPUs (AMD EPYC).", "Together these used 35 vCPU-minutes."]}}